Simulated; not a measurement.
{"formula": "HfNbGa2", "space_group": "Amm2", "property": "orbital make-up of the electronic states", "method": {"name": "r²SCAN, with Löwdin's projections of the states", "program": "our DFT code", "known_error": "In our tests on 61 crystals, our DFT code and VASP agreed within 0.05 eV on a centre and 1 point on a share nine times in ten, but another choice of orbitals often changes a share by 10 to 60% of itself, and typically moves a centre by 0.1 eV, or by 0.3 for an early metal's d and 0.7 for a metal's p."}, "notes": ["Our DFT code projects the states on free atoms' orbitals, made orthogonal by Löwdin's method, and our own script averages over energy, so counts and shares are approximate.", "A shell's centre is the mean energy of the middle 80% of its filled states, over all its element's atoms, and its marks are the means around their 10% and 90% points. Its count includes its share of the bonds, so a formally empty shell has one too.", "Energies are from the Fermi level, and states are counted down to −17 eV. A shell may have gaps between its marks, so its centre is a mean and needn't be a level. Weight in a distant band can pull a mark far out, and the centre too.", "Densities of states are of both spins, and are converged to about 5%, except beside narrow peaks and in dips. Those at the Fermi level are averaged over about 0.1 eV, so beside a steep edge they take in its tail.", "The rest of the states lies in shells that aren't named, such as most elements' outer s, or in no orbital, as between the atoms. Most metals' empty p shells aren't projected on, so their neighbours' counts and shares take in part of that weight.", "These states are calculated without spin–orbit coupling, which would split Hf 5d."], "structure": {"cell": {"a": 3.792, "b": 3.65, "c": 10.041}, "sites": [["Hf", "2a", 0, 0, 0], ["Nb", "2b", 0.5, 0, 0.3037], ["Ga", "2a", 0, 0, 0.7331], ["Ga", "2b", 0.5, 0, 0.5759]], "relaxed_in": "r²SCAN", "starting_structure": "a calculated one from the Alexandria database"}, "values": {"filled_shells": {"Hf 5d": {"electrons_per_atom": 3.0, "centre_eV": -1.99, "lower_mark_eV": -6.1, "upper_mark_eV": -0.4}, "Nb 4d": {"electrons_per_atom": 4.3, "centre_eV": -1.73, "lower_mark_eV": -5.0, "upper_mark_eV": -0.4}, "Ga 4s": {"electrons_per_atom": 1.0, "centre_eV": -7.1, "lower_mark_eV": -9.6, "upper_mark_eV": -3.5}, "Ga 4p": {"electrons_per_atom": 2.3, "centre_eV": -2.97, "lower_mark_eV": -7.2, "upper_mark_eV": -1.0}}, "states_at_the_fermi_level_per_eV_per_atom": 0.49, "mean_states_per_eV_per_atom_in_ranges_from_the_fermi_level": {"−1.5 to 0 eV": 0.78, "−0.3 to 0 eV": 0.47, "0 to 0.3 eV": 0.46, "0 to 1.5 eV": 0.33}, "shares_at_the_fermi_level_percent": {"Nb 4d": 50, "Hf 5d": 36, "Ga 4p": 10, "Ga 4s": 1, "the rest": 3}, "states_at_the_fermi_level_per_eV_per_atom_of_its_element": {"Hf 5d": 0.71, "Nb 4d": 0.97, "Ga 4s": 0.008, "Ga 4p": 0.1}}, "ground_state": {"method": "r²SCAN", "program": "our DFT code", "energy_above_hull_meV_per_atom": 16, "magnetic_order": "none"}, "notes_on_the_results": {"notes": ["Within 1.5 eV of the Fermi level the density of states, per eV and atom and averaged over about 0.1 eV, is highest (1.23) at −1.10 eV. It stays above half of that from −2.23 to −0.53 eV, which reaches beyond those 1.5 eV. Within 1.5 eV of the Fermi level it is lowest (0.18) at +0.80 eV."]}, "run_times": {"this_property": ["Our DFT code, r²SCAN single point with density of states (4 atoms, 900 k-points, 6,137-point k-mesh for the density of states): 25 s on 16 vCPUs (AMD EPYC)."]}}